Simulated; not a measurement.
{"formula": "TlBaPaS4", "space_group": "I4mm", "property": "refractive index and optical absorption", "method": {"name": "r²SCAN+rVV10 by independent particles, moved to HSE06's gap, without excitons, local fields, phonons or spin–orbit coupling", "program": "dft", "known_error": "In our tests on 54 crystals with direct gaps over 1.2 eV, it missed the refractive index measured below the gap by 3% on average, while Abbe numbers were about a quarter too high, and absorption near the edge was often only half the measured."}, "notes": ["If p, d or f levels of Tl and Pa form a band edge, spin–orbit coupling mixes them, which can brighten a weak or forbidden transition, though not one that parity forbids. r²SCAN+rVV10 misplaces the f levels of Pa, so the transitions from or to them are unreliable.", "The onsets share the error of HSE06's gap. In our three tests on gaps that end in an empty f level, HSE06 without spin–orbit coupling lay 0 to 1.1 eV above the measured optical gap.", "Coordinates of k are in the reciprocal axes of the conventional cell.", "The remaining notes are on the crystal's structure and ground state.", "Few compounds of Pa have been made, so a missing competing phase is likelier than usual.", "The gap in r²SCAN+rVV10 is typically 20 to 30% too narrow, by our tests.", "With spin–orbit coupling a gap in r²SCAN+rVV10 is usually too narrow, so it needn't be nearer the real one than the gap without."], "caution": "Some of these results are doubtful; see the notes after them.", "values": {"refractive_index_at_long_wavelengths": 2.46, "electronic_permittivity": 6.04, "refractive_index_at_589_nm": 2.68, "refractive_index_at_589_nm_by_polarisation": {"across c": 2.65, "along c": 2.75}, "birefringence_at_long_wavelengths": 0.109, "birefringence_at_589_nm": 0.095, "abbe_number": null, "onset_of_direct_absorption_at_1_per_μm_eV": 2.78, "onset_above_band_gap_eV": 0.67, "onset_of_direct_absorption_at_10_per_μm_eV": 3.01, "direct_absorption_at_589_nm_per_μm": 0, "efficiency_of_an_ideal_solar_cell_0.5_μm_thick_by_direct_absorption_percent": 6.2}, "structure": {"cell": {"a": 5.215, "c": 15.725}, "sites": [["Tl", "2a", 0, 0, 0], ["Ba", "2a", 0, 0, 0.2891], ["Pa", "2a", 0, 0, 0.6451], ["S", "2a", 0, 0, 0.4835], ["S", "2a", 0, 0, 0.8112], ["S", "4b", 0, 0.5, 0.1559]], "relaxed_in": "r²SCAN+rVV10", "starting_structure": "a calculated one from the Alexandria database"}, "ground_state": {"method": "r²SCAN+rVV10", "program": "dft", "energy_above_hull_meV_per_atom": 47, "magnetic_order": "none"}, "notes_on_the_results": {"notes": ["Every transition is moved up by 0.81 eV, which makes the least direct gap 2.56 eV, as in HSE06. The band gap in HSE06 is 2.11 eV, and without phonons nothing is absorbed between the two.", "The transition across r²SCAN+rVV10's least direct gap, at the zone-boundary point k = (0.5, 0.5, 0), is weak: its Kane energy 2|p|²/m is 0.02 eV, as a mean over polarisations (0.00 across c and 0.05 along c). That is summed over the 2 transitions within about 0.03 eV of the lowest. The first transition at that point whose mean Kane energy is 1 eV or more lies 0.51 eV higher.", "The polarisations' onsets lie close together: their spread, from where one reaches 1 per μm to where all do, is 0.07 eV.", "Up to 10 eV, the mean ε₂, smoothed by 0.1 eV, has peaks of 6.2 at 3.4 eV and 9.9 at 5.5 eV.", "The mean index rises by 0.2626 from 656 to 486 nm, for an Abbe number of 6.4, which doesn't count, since the crystal absorbs at or near those wavelengths.", "Sunlight (AM1.5G) offers 12.3 mA/cm² above the band gap of 2.11 eV, of which a film 500 nm thick on a mirror, with no reflection at its front, absorbs 3.8 by direct transitions. With only the radiative loss of a perfect absorber with that gap, a film's efficiency would be 6.2%. With so indirect a gap a real film also absorbs with a phonon's help, as silicon does, and could be far more efficient.", "Spin–orbit coupling, which is left out, narrows the least direct gap by 0.21 eV, and may move the onsets by as much."]}, "run_times": {"this_property": ["HSE06 single point with band energies (7 atoms, 75 k-points, bands at 5 k-points): 94 s on 16 vCPUs (Intel Xeon).", "r²SCAN+rVV10 single point with independent-particle optics (7 atoms, 72 k-points, 85 bands, k·p interpolation between the k-points): 58 s on 4 vCPUs (Intel Xeon).", "r²SCAN+rVV10 single point with independent-particle optics (7 atoms, 72 k-points, 1 k-point for the optics, 31 empty bands): 23 s on 4 vCPUs (Intel Xeon).", "Together these used 30 vCPU-minutes."]}}